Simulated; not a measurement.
{"formula": "Al2GeSe", "space_group": "I-42d", "property": "point defect", "of": {"defect": "Se vacancy"}, "method": {"name": "DD-RSH-CAM supercell at one k-point, with the atoms held where r²SCAN left them after a search in PBEsol, and corrected for its size", "program": "VASP 6.6.1, with our DFT code for the band gap and the permittivities, and pydefect 0.10.1 for the correction", "known_error": "Seven anion vacancies' levels were 0.2 eV from measured ones on average."}, "notes": ["Charges from +2 to −2 were calculated, in a supercell of 48 atoms whose images lie 10.7 Å apart. There, at one mean-value k-point, away from Γ, VASP relaxed 13 defect structures with PBEsol, and then, with r²SCAN, the best at each charge that the defect held. A relaxation stops, often at its first step in the second functional, once it is predicted to gain under 4 meV more in the first or 8 meV in the second, and that gain is counted. One that runs out of steps may have up to 50 meV left. The size correction (after Kumagai and Oba) uses a static permittivity of 12.1 to 12.4 by axis.", "The remaining notes are on the crystal's structure and ground state.", "The gap in r²SCAN is typically 20 to 30% too narrow, by our tests."], "caution": "Some of these results are doubtful; see the notes after them.", "structure": {"cell": {"a": 5.723, "c": 11.576}, "sites": [["Al", "8d", 0.2317, 0.25, 0.125], ["Ge", "4a", 0, 0, 0], ["Se", "4b", 0, 0, 0.5]], "relaxed_in": "r²SCAN", "starting_structure": "a calculated one from the Alexandria database"}, "values": {"host_band_gap_eV": 1.89, "stable_charges": [2, 0, -2], "further_charges_may_be_stable": true, "transition_levels": [{"charges": "+2/0", "above_valence_band_eV": 0.77, "below_conduction_band_eV": 1.12}, {"charges": "0/-2", "above_valence_band_eV": 1.43, "below_conduction_band_eV": 0.46}]}, "ground_state": {"method": "r²SCAN", "program": "our DFT code", "energy_above_hull_meV_per_atom": 13, "magnetic_order": "none"}, "notes_on_the_results": {"notes": ["VASP then ran DD-RSH-CAM on five of the defect's structures and on the perfect cell, with the atoms held. Those are the states that were stable in r²SCAN or might become so, and the hybrid hasn't tested any other charge. The valence-band top is the perfect cell's highest level, moved by r²SCAN's step from its k-point to the true top, and the gap of 1.9 eV is DD-RSH-CAM's by our DFT code. DD-RSH-CAM's share of exact exchange falls from 100% at short range to 11% at long range, which is the inverse of the crystal's electronic permittivity, and is half way between at 0.4 Å.", "As the Fermi level rises through the gap, the defect's charge goes from +2 to 0, then −2. (+2/0) lies 0.77 eV above the valence-band top and 1.12 eV below the conduction-band bottom. It takes more than one electron at once (negative U), and there the charge +1 lies 0.15 eV higher. (0/−2) lies 1.43 eV above the valence-band top and 0.46 eV below the conduction-band bottom. It takes more than one electron at once, but there the charge −1 lies 0.09 eV higher, so near that a negative U isn't shown.", "Counting from the valence-band top, the study from r²SCAN's energies, in HSE06's gap of 1.8 eV, has (+2/0) at 0.62 eV; (0/−2) at 1.35 eV. That puts (+2/0) 1.19 eV and (0/−2) 0.46 eV below HSE06's conduction-band bottom.", "At a charge of +2, its 4 nearest Al (at first 2.55 Å away) move about 0.45 Å outwards. At a charge of 0, its 4 nearest Al (at first 2.55 Å away) move by up to 0.2 Å outwards and 0.5 Å inwards. At a charge of −2, its 4 nearest Al (at first 2.55 Å away) move about 0.5 Å inwards.", "The study in r²SCAN has these doubts, which the hybrid hasn't tested. With the Fermi level at the conduction-band bottom, Ge on Se's site and a distant vacancy of Ge together cost 0.8 eV less, so there this vacancy may turn into such a pair."]}, "run_times": {"this_property": ["Our DFT code, r²SCAN DFPT permittivity and Born charges with their ground state (8 atoms, 75 k-points, further k-points of its own for the field's response): 28 s on 4 vCPUs (AMD EPYC).", "Our DFT code, RPA@r²SCAN dielectric matrix at one q-point with its ground state (8 atoms, 4 k-points, 791 empty bands, 150 eV screening cutoff): 18 s on 16 vCPUs (AMD EPYC).", "Our DFT code, DD-RSH-CAM single point (8 atoms, 75 k-points): 38 s on 16 vCPUs (AMD EPYC).", "Our DFT code, DD-RSH-CAM's screened stand-in single point with band energies (8 atoms, 75 k-points, bands at 6 k-points): 89 s on 16 vCPUs (AMD EPYC).", "Our DFT code, r²SCAN single point (8 atoms, 75 k-points): 6 s on 4 vCPUs (AMD EPYC).", "Our DFT code, HSE06 single point with band energies (8 atoms, 75 k-points, bands at 6 k-points): 67 s on 16 vCPUs (AMD EPYC).", "Our DFT code, r²SCAN single point with band energies (8 atoms, 5×5×5 k-mesh, bands at 4 k-points): 7 s on 4 vCPUs (AMD EPYC).", "Our DFT code, r²SCAN DFPT Γ-point phonons, permittivity and Born charges with their ground state (8 atoms, 75 k-points, further k-points of its own for the field's response): 32 s on 16 vCPUs (AMD EPYC).", "pydefect, finite-size charge corrections, 18 runs: 2 to 3 s each on 4 vCPUs (AMD EPYC), summing to 42 s.", "Its runs, timed or not, include those on the perfect crystal, and the semilocal search for the defect's structures."]}}